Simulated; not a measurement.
{"formula": "LuCo3B2", "space_group": "P6/mmm", "property": "relaxed structure and ground state", "method": {"name": "AM05", "program": "VASP 6.6.1", "in_general": "The crystal is relaxed with density functional theory in VASP, a plane-wave PAW code, using AM05, a GGA functional, with spin. DFT starts from a learned potential's guess (PET-MAD or PET-OMat) where that lies near the starting structure, and from the starting structure too where the guess goes far. A few collinear magnetic orders are tried wherever a moment survives, and the relaxation keeps the starting symmetry unless such an order lowers it. All this is at 0 K, for perfectly ordered crystals, without zero-point energy, spin–orbit coupling, a Hubbard U or long-range dispersion forces. VASP gives the energies, forces and stresses, and our own optimiser moves the atoms and the cell, with the stress corrected for the finite cutoff."}, "structure": {"cell": {"a": 4.875, "c": 2.992}, "sites": [["Lu", "1a", 0, 0, 0], ["Co", "3g", 0.5, 0, 0.5], ["B", "2c", "1/3", "2/3", 0]], "relaxed_in": "AM05", "starting_structure": "a measured one from the Crystallography Open Database", "before_relaxation": {"space_group": "P6/mmm", "cell": {"a": 4.959, "c": 3.035}, "sites": [["Lu", "1a", 0, 0, 0], ["Co", "3g", 0.5, 0, 0.5], ["B", "2c", "1/3", "2/3", 0]]}}, "values": {"volume_Å3_per_atom": 10.26, "density_g_per_cm3": 10.07, "formation_energy_eV_per_atom": -0.586, "band_gap_eV": 0.0, "magnetic_order": "none"}, "measured": ["Measured at an unlisted temperature: a = 4.959 Å and c = 3.035 Å (Dopovidi Akademii Nauk Ukrains'koi RSR, Seriya A: Fiziko-Tekhnichni ta Matematichni Nauki, page 939, 1969; COD 1510620). The relaxed volume is 4.7% smaller."], "notes_on_the_results": {"notes": ["Relaxed LuCo₃B₂: space group P6/mmm, 6 atoms in the primitive cell, 10.26 Å³ per atom, 10.07 g/cm³", "Neighbours: Lu has 6 B at 2.81 Å, 12 Co at 2.86 Å and 2 Lu at 2.99 Å. Co has 4 B at 2.05 Å, 4 Co at 2.44 Å and 4 Lu at 2.86 Å. B has 6 Co at 2.05 Å and 3 Lu at 2.81 Å [BCo₆Lu₃ tricapped trigonal prism].", "Formation energy: −0.586 eV per atom, from hcp Lu (space group P6_3/mmc), ferromagnetic hcp Co (space group P6_3/mmc) and α-rhombohedral B (space group R-3m).", "Magnetism: no moments. No lower state came from starting with parallel or opposed spins.", "Band gap (AM05): none, so it is a metal. The density of states at the Fermi level, averaged over about 0.1 eV, is 0.50 per eV per atom."]}, "run_times": {"this_calculation": ["VASP, AM05 single point, 12 runs: from 17 s (6 atoms, 528 k-points, light settings) to 3.0 min (12 atoms, 264 k-points, spin-polarised, light settings) on 16 vCPUs (AMD EPYC), summing to 12 min.", "The learned potential PET-OMat, finite-difference Hessian to precondition DFT's relaxation, 2 runs (6 atoms): 9 to 10 s each on 4 vCPUs (Intel Xeon).", "VASP, AM05 relaxation, 2 runs (6 atoms): 86 s (360 k-points, 4 steps) and 96 s (832 k-points, 3 steps) on 16 vCPUs.", "VASP, AM05 single point with band energies (6 atoms, 832 k-points, bands at 180 k-points): 91 s on 16 vCPUs (AMD EPYC).", "Together these used 4.5 vCPU-hours."]}}